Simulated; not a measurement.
{"formula": "PtTe2", "space_group": "Pnma", "property": "plasma frequency and Fermi velocity", "method": {"name": "r²SCAN+rVV10", "program": "The DFT code and BoltzTraP2 26.3.1", "known_error": "In our tests on 28 metals, its plasma frequencies missed the measured ones by 13% in the median and were mostly too high, most of all in the magnets Fe and FeSn, at 1.7 and 2.6 times the measured."}, "notes": ["BoltzTraP2 interpolated the bands from 836 irreducible k-points. The sums over the Fermi surface are at 300 K, without spin–orbit coupling. The plasma frequency is Drude's, unscreened. All electrons are taken to have one mean free path λ, which isn't calculated. Correlations that make electrons heavier are left out."], "values": {"plasma_frequency_eV": 3.35, "rms_fermi_velocity_1e5_m_per_s": 5.48, "resistivity_times_mean_free_path_1e-16_ohm_m2": 25.1, "lowest_plasma_frequency_eV": 3.11, "highest_plasma_frequency_eV": 3.62, "resistivity_times_mean_free_path_along_best_axis_1e-16_ohm_m2": 22.2, "resistivity_times_mean_free_path_along_worst_axis_1e-16_ohm_m2": 27.3}, "measured": ["Measured on PtTe2 (P-3m1): plasma energy 3.43 eV (in the basal plane, 10 K, Drude-Lorentz fit to infrared conductivity).", "Measured on PtTe2 (P-3m1): plasma energy 3.43 eV (in the basal plane, at 10 K, from infrared reflectivity, on a single crystal)."], "structure": {"cell": {"a": 13.92, "b": 4.047, "c": 5.352}, "sites": [["Pt", "4c", 0.1274, 0.25, 0.0046], ["Te", "4c", 0.3056, 0.25, 0.2225], ["Te", "4c", 0.4563, 0.25, 0.7554]], "relaxed_in": "r²SCAN+rVV10", "starting_structure": "a calculated one from the Alexandria database"}, "ground_state": {"method": "r²SCAN+rVV10", "program": "dft", "energy_above_hull_meV_per_atom": 66, "magnetic_order": "none"}, "notes_on_the_results": {"notes": ["The plasma frequency is 3.62 eV along a, 3.31 along c and 3.11 along b, with a root mean square of 3.35. On their own k-mesh, these sums have 0.36 states per eV and atom at the Fermi level.", "The resistivity times λ is 22.2 × 10⁻¹⁶ Ω m² along a, 26.6 along c and 27.3 along b, with a harmonic mean of 25.1.", "The remaining notes are on the crystal's structure and ground state.", "The crystal lies 66 meV per atom above another structure of this formula, a measured one (COD 1537197) in space group P-3m1."]}, "run_times": {"this_property": ["r²SCAN+rVV10 single point with band energies, 7 runs (12 atoms, 140 k-points): from 15 s (bands at 60 k-points) to 45 s (bands at 320 k-points) on 16 vCPUs, summing to 3.3 min.", "BoltzTraP2, band interpolation and Boltzmann transport, 4 runs (12 atoms, 6 bands): from 4 s (60 irreducible k-points) to 5 s (836 irreducible k-points) on 4 vCPUs (Intel Xeon), summing to 18 s.", "Together these used 54 vCPU-minutes."]}}